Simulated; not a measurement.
{"formula": "Yb2NpO6", "space_group": "P4_2/mnm", "property": "magnetic ground state among collinear orders", "method": {"name": "r²SCAN", "program": "dft", "known_error": "On compounds of Ce, Yb and the actinides in our tests, it told rightly whether a magnet has a net moment or is an antiferromagnet in 29 of 41, and gave moments to 30 of 43 that have no magnetic order."}, "notes": ["The moments are spins alone, and a site's is that within a sphere whose radius is about 0.4 of its atom's shortest bond.", "A label such as O1 counts that element's sites, in the structure's order.", "r²SCAN binds trivalent Yb too weakly, by about 0.6 eV for each Yb atom beyond its usual error, and divalent YbCl₂ by 0.4, in our tests against measurement. It also puts Yb's filled 4f levels too high, which narrows the gap of a compound of divalent Yb or closes it.", "A partly filled 5f shell has several states in r²SCAN, and a calculation can end in one that is up to 0.1 eV per atom above the lowest, with another gap and another ranking of the magnetic orders.", "The moments on neptunium are the spins alone, without the orbital moment, which opposes the spin and is usually as large or larger. The real moments on neptunium, and their order, may be quite different, or they may vanish.", "r²SCAN puts the filled 5f levels of neptunium too high and the empty ones too low, so the real gap may be much wider than r²SCAN's, as it was by 1.5 to 2 eV in our tests of three dioxides."], "caution": "Some of these results are doubtful; see the notes after them.", "values": {"magnetic_order": "antiferromagnetic", "kind_of_order_is_decided_in_this_method": true, "net_moment_μB_per_formula_unit": 0.0, "site_moments_μB": {"Yb": [0.92, -0.92], "Np": [1.03, -1.03], "O1": [0.06, -0.06, 0.02, -0.02], "O2": [0.06, -0.06]}, "list_of_orders": [{"order": "spins opposed in all of the Np–Np pairs at 5.00 Å, none of the Yb–Yb pairs at 3.38 Å, none at 6.80 Å and half of the Np–Yb pairs at 3.40 Å", "energy_meV_per_magnetic_atom": -1.6}, {"order": "spins opposed in all of the Np–Np pairs at 5.00 Å, none of the Yb–Yb pairs at 3.38 Å, all at 6.80 Å and half of the Np–Yb pairs at 3.40 Å", "energy_meV_per_magnetic_atom": -1.5}, {"order": "spins opposed in all of the Np–Np pairs at 5.00 Å, all of the Yb–Yb pairs at 3.38 Å, none at 6.80 Å and all of the Np–Yb pairs at 3.40 Å", "energy_meV_per_magnetic_atom": -0.2}, {"order": "Np opposed to Yb (spins opposed in none of the Np–Np pairs at 5.00 Å, none of the Yb–Yb pairs at 3.38 Å, none at 6.80 Å and all of the Np–Yb pairs at 3.40 Å)", "energy_meV_per_magnetic_atom": 0}, {"order": "Np opposed to Yb (spins opposed in none of the Np–Np pairs at 5.00 Å, none of the Yb–Yb pairs at 3.38 Å, none at 6.80 Å and all of the Np–Yb pairs at 3.40 Å) with another filling of the orbitals", "energy_meV_per_magnetic_atom": 56}]}, "structure": {"cell": {"a": 4.999, "c": 10.181}, "sites": [["Yb", "4e", 0, 0, 0.3341], ["Np", "2a", 0, 0, 0], ["O", "4f", 0.2951, 0.2951, 0], ["O", "8j", 0.3144, 0.3144, 0.3431]], "relaxed_in": "r²SCAN", "starting_structure": "a guess, made by putting other elements into another crystal's structure, and relaxing or resizing it with learned potentials"}, "ground_state": {"method": "r²SCAN", "program": "dft", "energy_above_hull_meV_per_atom": 0}, "notes_on_the_results": {"notes": ["By their coarse meshes of k-points, the list's energies can be several meV off.", "Np spins are opposed in all of the Np–Np pairs at 5.00 Å and in half at 6.20 Å. Yb spins are parallel out to 3.38 Å, and opposed in half of the Yb–Yb pairs at 3.93 Å and in all at 5.00 Å.", "This is the lowest state found from 23 collinear starts. The list's distances and energies, per Yb or Np atom, are from rougher runs with fewer k-points, on the structure relaxed from parallel spins. The order that ends lowest has all of Np–Np at 5.00 Å, none of Yb–Yb at 3.38 Å, none at 6.80 Å and all of Np–Yb at 3.40 Å opposed. With the full k-points, and relaxed only where that promised a gain, this state lies 1.1 meV per Yb or Np atom below parallel spins. Relaxing this order promised next to no gain, so its structure is the one to which the parallel start relaxed. The list leaves out further states, from −0.2 up.", "Its bands and formation energy have no values with spin–orbit coupling, since the further runs for that didn't find the crystal's magnetic state again.", "The sizes of their spin moments in μB with the coupling, and in brackets without it, are: Yb 0.84 (0.93), Np 0.96 (1.02)."]}}